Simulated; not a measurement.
{"title": "the first reaction of Cl₂ near the Si–Ge back bond of (*Ge)₂(*GeH)SiH, on Si₀.₅Ge₀.₅(100)-(2×1), with one H on each dimer atom, at site 4", "sort": "an etchant's first reaction at a bond", "process": "chemical etching, by neutral molecules or atoms in a vacuum, with no ions, light or solvent", "equation": "the surface + Cl₂(g) → Cl (on a further Ge41) + Cl (on a further Si49), with the surface's Si42–Si49 parted, and Si42–H73 formed", "notation": "A star marks an atom that is bound to the rest of the solid, a dot a dangling bond, and (g) one molecule or atom in the gas.", "surface": "Si₀.₅Ge₀.₅(100)-(2×1), with one H on each dimer atom.", "molecules": ["Cl₂, chlorine"], "method": {"slab": "The slab was cut from the bulk crystal, with 7 atomic layers and an H-capped back. The lowest 2 layers and their H are held. For this record DFT relaxed all but the 32 held atoms of the slab's 80 (Ge₂₈Si₂₈H₂₄), in a periodic cell of 11.07 by 11.07 Å at 90° (1.22 nm²) that is 27.5 Å high. The cell's sides and the held atoms' places were set beforehand, with our DFT code, another plane-wave PAW code.", "dft": "Plane-wave PAW DFT in VASP 6.6.1, with a cutoff of 500 eV, a 2×2 mesh of k-points shifted from Γ by 0.5 and 0.5 of a step, Gaussian smearing of 0.01 eV and a dipole correction. Each gas is one molecule in a box, at the same cutoff. The PAW datasets are VASP's Cl_h, Ge_GW, Ge_d, H_GW and Si, whose projectors are applied in real space on slabs. Of an element's two, the one with the d shell as valence is for its atoms in the bonds that the search named, those that leave, those bound to N, O or F before the step, and a gas's. Structures were converged on r²SCAN+rVV10's own forces, to 0.03 eV/Å unless a doubt says otherwise, by our optimiser, in which a learned potential only chooses the next point. Each energy is then a single point from a fresh start, with its total moment held at a whole number. Where a closed shell on a slab had orbitals that polarise easily, or a narrow gap, a start with opposed moments was tried too, and a triplet if that won, if the gap was narrow or, in r²SCAN+rVV10, if one atom had filled and empty levels close together. A molecule with a small gap was tried at other total moments. Other methods began from r²SCAN+rVV10's moments, and on a slab kept an open shell's total. The lowest state is given, and that search can miss a lower one. The values in HSE06-D3(BJ), rev-vdW-DF2 and RPBE are such single points on r²SCAN+rVV10's structures, and not those methods' own minima or saddles. RPBE has no dispersion term, so can put a state that dispersion binds, as it does a large adsorbed molecule, far too high. Short launches in RPBE start each run, seed its spins, and print the charges of r²SCAN+rVV10's orbitals, which they then hold still. Their energies and forces, of which VASP can warn, aren't used. HSE06's exact exchange is on VASP's coarser grid (PRECFOCK = Fast), which by an estimate puts about 1% of such cases off by 0.02 to 0.05 eV, or over 10% of a small value.", "search": "Paths were searched with the potential PET-MAD (PET-MAD-S 1.6, learned from r²SCAN without spin), with D3(BJ) added. From 5 choices of reacting atoms it relaxed 97 poses with the bonds half made, tried to climb from 14 of them to saddles, and drove the bonds from 10 other starts, and found 16 paths, repeats included. The choices were of these sorts: end on; side on. 3 of the lowest paths were then tried in DFT. The record gives one that runs downhill from the gas if there is one, and otherwise the lowest, preferring those without side reactions. Each saddle has a negative curvature in DFT, and was followed down on both sides. A lower path, or another reaction altogether, may exist. Any barrier between the gas and the path's start wasn't searched for in DFT. Beside those counts, a second search from 32 new starts, with another learned potential, offered DFT no further path. Paths that begin after some other reaction were refused.", "zero_point_terms": "They are harmonic, from the vibrations of 9 atoms at and around the reacting bonds, with all the others held. DFT's are from central differences of 0.03 Å, which soften the turning of an X–H, so that a free H₂'s or HF's reads up to about 200i cm⁻¹. "}, "known_errors": ["Where 17 saddles from the same search were set against experiments, mostly for small molecules on silicon and metals, r²SCAN+rVV10's energy from the gas was off by 0.38 eV on average (70% of their mean size), and too low in 16. Against seven measured activation energies of eliminations from silanes, halodisilanes and germanes in the gas, r²SCAN+rVV10 with zero-point terms was off by 0.18 eV on average (8%), and missed our mark on the changes between like reactions (0.28 eV off, or about 100% of their mean size). On those molecules ωB97M-V (7%) and CCSD(T) (5%) met our marks. The highest step of one atom's removal didn't predict the measured activation energies of eight whole etches of Si and SiO₂, and missed our mark. Three of those, all by halogens or their atoms, had a stage for which no path to a stable product was found, and the other five were off by 0.8 eV on average (about 80%). These checks, and any counts of repeated searches, are from calculations in our DFT code, another code. The quickest 26 of 28 steps that were searched afresh in both codes had the same sort of outcome, though in one a search found only a part of the path. Their r²SCAN+rVV10 barriers and other energies differed by a mean 0.018 eV (under 2%), and by at most 0.05 eV but for two reaction energies (0.13 and 0.28 eV), whose searches probably found different products. The other 2 weren't compared.", "In a random 44 steps with a whole barrier, a harder search from another seed moved that by a mean 0.04 eV (3%), and lowered no highest saddle by over 0.05 eV, but in two it found only a barrier 0.3 or 0.5 eV (5 or 48%) higher. Of eight with a partial or stray path, it lowered one by 1.05 eV (75% of those barriers' mean). Of 11 with no barrier, it gave a saddle in one. ", "Energies are electronic ones, extrapolated to no smearing, with no zero-point, thermal or entropy terms and no spin–orbit coupling. They hold for this slab and coverage, and the slab's size wasn't varied for this case.", "Only this bond was searched, so the etchant may react more easily at another. "], "doubts": ["The alloy is one random arrangement, with each layer half Ge and every dimer Si–Ge, whereas Ge gathers at a real face.", "Some of these results are doubtful; see the notes after them."], "reacting_bonds": {"mechanism_searched": "A search for the cleavage of just this bond found no path from the whole etchant and surface. So this one asked only for one Cl–Cl bond's parting beside it, and the equation tells what followed.", "how_the_search_began": "end on", "bonds_to_break": ["Cl81–Cl82"], "pairs_that_the_search_drew_together": ["Ge46–Cl81"]}, "outcome": "One saddle was found on the path.", "values": [{"quantity": "barrier"}, {"quantity": "saddle's energy from the gas"}, {"quantity": "reverse barrier"}, {"quantity": "largest rise"}, {"quantity": "adsorption energy", "definition": "The energy of the path's start less that of the reactants apart. It's negative where the gas binds, before it reacts. Only places near the reacting sites were searched.", "eV": {"r²SCAN+rVV10": -0.29, "HSE06-D3(BJ)": -0.28, "rev-vdW-DF2": -0.33, "RPBE": 0.24}}, {"quantity": "reaction energy", "definition": "The energy of the path's end less that of the reactants apart. It's negative where the step releases energy. The product is the minimum in which this path ends, and may not be the lowest.", "eV": {"r²SCAN+rVV10": -1.73, "HSE06-D3(BJ)": -1.61, "rev-vdW-DF2": -1.7, "RPBE": -0.93}}], "notes": ["In the potential, 5 of the 16 paths that were found reached the product with no saddle."], "states": {"about": "All of these are r²SCAN+rVV10's, unless a key names another method. An atom's number is its place in the cell, and a bonded neighbour is any atom within about 1.3 times the sum of the covalent radii, which at a saddle can be a mere contact. Energies count from the surface before the step, with any arriving gas far away. An imaginary wavenumber is from DFT's curvature along a direction that the optimiser's model gave, so its size is roughly a lower limit. Stiff vibrations are the harmonic ones above 1300 cm⁻¹, of the atoms around the reacting bonds alone. An atom's moment is that within its Voronoi cell. A slab's gap and edges are those of the whole thin slab at its k-points, surface states and underside included, so they aren't the material's own. Those points omit Γ, so they can overstate even the slab's gap, and serve only to compare states. Where a molecule has no bound empty level, its LUMO is a state of its box. The dipole is the whole cell's, and is positive where its positive end is on top. Bader's charges are left out where their basins were doubtful, and on a slab with covalent bonds between like atoms, where their signs can mislead. Hirshfeld's are on another scale, and are usually several times smaller. ", "in_order": [{"state": "the surface before the step", "is": "a minimum", "stiff_vibrations_per_cm": [2082, 2158], "bonded_neighbours_Å": {"Ge46": "Si53 2.38, Ge38 2.44, Ge54 2.44, Ge33 2.46"}, "hirshfeld_charges_e": {"Ge46": -0.01}, "gap_eV": {"r²SCAN+rVV10": 1.68, "HSE06-D3(BJ)": 2.07}, "band_edges_from_the_vacuum_eV": {"r²SCAN+rVV10": {"highest_filled": -5.06, "lowest_empty": -3.38}, "HSE06-D3(BJ)": {"highest_filled": -5.26, "lowest_empty": -3.19}}, "dipole_e_Å": 0.01}, {"state": "the arriving gas", "is": "a molecule of Cl₂", "lengths_Å": {"Cl81–Cl82": 1.99}, "bonded_neighbours_Å": {"Cl81": "Cl82 1.99", "Cl82": "Cl81 1.99"}, "hirshfeld_charges_e": {"Cl81": 0.0, "Cl82": 0.0}, "homo_lumo_gap_eV": {"r²SCAN+rVV10": 3.5, "HSE06-D3(BJ)": 4.8}}, {"state": "the path's start", "is": "a minimum", "energy_eV": -0.29, "lengths_Å": {"Cl81–Cl82": 2.04, "Ge46–Cl81": 3.2}, "stiff_vibrations_per_cm": [2102, 2184], "bonded_neighbours_Å": {"Ge46": "Si53 2.40, Ge54 2.46, Ge38 2.47, Ge33 2.47", "Cl81": "Cl82 2.04", "Cl82": "Cl81 2.04"}, "hirshfeld_charges_e": {"Ge46": -0.02, "Cl81": 0.06, "Cl82": 0.0}, "gap_eV": {"r²SCAN+rVV10": 0.84, "HSE06-D3(BJ)": 1.42}, "dipole_e_Å": -0.08}, {"state": "the saddle", "is": "a saddle", "energy_eV": -0.04, "lengths_Å": {"Cl81–Cl82": 2.77, "Ge46–Cl81": 2.33}, "stiff_vibrations_per_cm": [2109, 2188], "bonded_neighbours_Å": {"Ge46": "Cl81 2.33, Si53 2.40, Ge54 2.47, Ge33 2.52, Ge38 3.00", "Cl81": "Ge46 2.33", "Cl82": "none"}, "hirshfeld_charges_e": {"Ge46": 0.05, "Cl81": -0.07, "Cl82": -0.28}, "moments_muB": {"cell": 0.0, "Cl82": 0.26, "Ge38": -0.13}, "gap_eV": {"r²SCAN+rVV10": 0.35, "HSE06-D3(BJ)": 0.68}, "dipole_e_Å": -0.9}, {"state": "the path's end", "is": "a minimum", "energy_eV": -1.73, "lengths_Å": {"Cl81–Cl82": 3.52, "Ge46–Cl81": 3.09}, "stiff_vibrations_per_cm": [2115, 2203], "bonded_neighbours_Å": {"Ge46": "Si53 2.37, Ge54 2.43, Ge33 2.45, Ge38 2.45", "Cl81": "Ge41 2.56", "Cl82": "Si49 2.04"}, "hirshfeld_charges_e": {"Ge46": 0.0, "Cl81": -0.26, "Cl82": -0.06}, "gap_eV": {"r²SCAN+rVV10": 1.22, "HSE06-D3(BJ)": 1.6}, "dipole_e_Å": -0.25, "other_bonds_since_the_reactants": "Ge41–Cl81, Si42–H73 and Si49–Cl82 formed, and Si42–Si49 parted"}]}, "structures": {"about": "Positions in Å of the reacting groups and the atoms that hold them, with the vacuum along +z. The minima and saddles are r²SCAN+rVV10's. The slab is periodic in its plane, so two bonded atoms may be printed a cell apart.", "the path's start": "Ge33 2.73 5.49 12.64; Ge38 -0.01 8.32 12.40; Ge41 4.23 4.07 13.97; Ge46 1.30 6.97 14.01; Si49 6.08 5.08 15.12; Si53 -0.59 6.05 15.16; Ge54 2.26 8.93 15.15; Cl81 2.58 5.72 16.67; Cl82 3.46 4.87 18.29", "the saddle": "Ge33 2.71 5.50 12.63; Ge38 -0.06 8.38 12.37; Ge41 4.21 4.09 14.04; Ge46 1.47 6.80 14.40; Si49 6.06 5.12 15.17; Si53 -0.67 6.06 15.20; Ge54 2.24 9.01 15.18; Cl81 2.60 5.72 16.12; Cl82 4.12 4.21 17.88", "the path's end": "Ge33 2.71 5.49 12.67; Ge38 0.01 8.31 12.38; Ge41 3.99 4.12 14.30; Ge46 1.28 6.98 14.00; Si49 6.03 4.69 15.42; Si53 -0.56 6.06 15.19; Ge54 2.25 8.88 15.16; Cl81 2.74 5.34 16.17; Cl82 6.08 5.52 17.29"}, "notes_on_the_results": {"doubts": ["By the path's end, Si42–Si49 parted too. The search didn't ask for that, and the energies include it."]}, "run_times": ["search for the step's paths with the learned potential PET-MAD and D3(BJ), 2 runs (82 atoms): 1,488 to 3,320 s each on 16 vCPUs (Intel Xeon).", "starts for a second search with the learned potential PET-MAD and D3(BJ), 2 runs (82 atoms): 154 to 291 s each on 8 vCPUs (AMD EPYC, Intel Xeon).", "searches for saddles and their ends with a learned potential, and not DFT, 2 runs (82 atoms): 187 to 248 s each on one shared H100.", "r²SCAN+rVV10 relaxation in VASP, with the learned potential PET-MAD choosing the steps, 10 runs (80 to 82 atoms): 321 to 950 s each on 32 vCPUs (AMD EPYC, Intel Xeon).", "r²SCAN+rVV10 single point in VASP, after a rough start in RPBE, 16 runs (80 to 82 atoms): 230 to 2,482 s each on 32 vCPUs (AMD EPYC, Intel Xeon).", "r²SCAN+rVV10 relaxation of a molecule in VASP, with the learned potential PET-MAD choosing the steps (2 atoms): 92 s on 8 vCPUs (AMD EPYC).", "r²SCAN+rVV10 single point of a molecule in VASP, after a rough start in RPBE (2 atoms): 130 s on 8 vCPUs (AMD EPYC).", "r²SCAN+rVV10 search for saddles and their ends in VASP, with the learned potential PET-MAD choosing the steps, 3 runs (82 atoms): 17,445 to 77,963 s each on 32 vCPUs (AMD EPYC, Intel Xeon).", "search for the lowest product with the learned potential PET-MAD and D3(BJ) (82 atoms): 166 s on 16 vCPUs (AMD EPYC).", "rev-vdW-DF2 single point of a molecule in VASP, after a rough start in RPBE (2 atoms): 137 s on 8 vCPUs (AMD EPYC).", "RPBE single point of a molecule in VASP, after a rough start in RPBE (2 atoms): 50 s on 8 vCPUs (AMD EPYC).", "HSE06-D3(BJ) single point of a molecule in VASP, after a rough start in RPBE (2 atoms): 31 s on 8 vCPUs (AMD EPYC).", "rev-vdW-DF2 single point in VASP, after a rough start in RPBE, 6 runs (80 to 82 atoms): 224 to 366 s each on 16 vCPUs (AMD EPYC, Intel Xeon).", "RPBE single point in VASP, after a rough start in RPBE, 6 runs (80 to 82 atoms): 127 to 194 s each on 16 vCPUs (AMD EPYC, Intel Xeon).", "HSE06-D3(BJ) single point in VASP, after a rough start in RPBE, 7 runs (80 to 82 atoms): 692 to 10,046 s each on 32 vCPUs (AMD EPYC, Intel Xeon).", "r²SCAN+rVV10 force constants by finite differences in VASP, 7 runs (80 to 82 atoms): 3,366 to 7,912 s each on 32 vCPUs (AMD EPYC, Intel Xeon).", "r²SCAN+rVV10 force constants by finite differences in VASP (2 atoms): 271 s on 8 vCPUs (AMD EPYC).", "rev-vdW-DF2 single point in VASP, after a rough start in RPBE (82 atoms): 1,179 s on 32 vCPUs (Intel Xeon).", "RPBE single point in VASP, after a rough start in RPBE (82 atoms): 1,054 s on 32 vCPUs (Intel Xeon).", "search for open lines to the bond with the learned potential PET-MAD and D3(BJ) (82 atoms): 360 s on 16 vCPUs (AMD EPYC).", "r²SCAN+rVV10 search for a direct attack in VASP, with the learned potential PET-MAD choosing the steps (82 atoms): 410 s on 32 vCPUs (Intel Xeon).", "search for an intact product with the learned potential PET-MAD and D3(BJ) (82 atoms): 280 s on 16 vCPUs (AMD EPYC)."]}